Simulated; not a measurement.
{"series": "Guests put into the same voids of amorphous Ti₃₈B₂₅N₃₇, in which only the guest changes", "guest": "Ir", "host": "amorphous Ti₃₈B₂₅N₃₇", "what": "One extra Ir atom, put in turn into each cell's roomiest void and the roomiest that lies 4.5 Å or more from that, and the lowest way that was found out of the place in which it comes to rest. That can be the site of a host atom, which it has pushed away. These are single hops, often uphill or with neighbours moving too, and not a path across the film.", "method": "Plane-wave PAW DFT in our DFT code, in neutral cells at the host's own lattice, with a Gaussian smearing of 0.1 eV and no vibrational terms. r²SCAN relaxed the atoms to about 0.025 eV/Å, and ran climbing-image elastic bands to 0.06, at the one k-point (¼, ¼, ¼) and without the program's default test that a top has only one unstable direction. Its energies are single points with a search for lower electronic states, on a shifted 2×2×2 mesh, with a smooth cutoff centred on 570 eV, and are extrapolated to no smearing. PBEsol and RPBE have the same structures, scaled to the host's volume in that functional, with no relaxation or search of their own, so a very low barrier can come out negative. They start from r²SCAN's state, or for a foreign guest from V to Ni afresh, with a moment on it.", "search": "The learned potential PET-MAD-S 1.6 let the guest fall, up to six times, to any lower state that it found within 2 Å or behind a barrier under 0.3 eV. It then pulled it in up to 16 directions until it rested in a well 2 Å or more away, and relaxed up to six of those paths. r²SCAN ran up to four of the lowest. From r²SCAN's start, another learned potential then made bands to up to 32 points around the guest, and r²SCAN ran up to three of the lowest. Where r²SCAN met a lower start, both searches proposed again from there, for up to six rounds in all. r²SCAN's lowest band from the last start that moves the guest 1.8 Å or more is given, with any that ends in a well preferred. In 2 of the voids a like guest's result pointed to a much lower path or site, so its path, or its whole structure with this guest in its place, was tried too, with more rounds from any lower start. ", "definitions": "The solution energy is the cell's with the guest, less the host's and that of an atom of the guest's element. Where the host relaxed to a lower state once the guest was taken out, that state is the reference (host_settled_by_eV). The barrier is the path's top over its start, and the top over the element is the sum of those two. Any settling of the glass along the path counts in its top and end. An element's reference is its crystal, relaxed in each functional: face-centred cubic Ir. A rate is (kT/h) exp(−barrier/kT), with that prefactor assumed, for a guest that is already at the start. It ignores the hop back, and so is no rate of diffusion. Neighbours lie within 0.45 Å of the sum of the two covalent radii. Charges and volumes are Bader's, and are null where the program warned of unstable basins at or beside the guest, and for Be, whose charges proved erratic. Moments are Hirshfeld's, and in a host that is otherwise no magnet a small one on the cell alone may be an artefact. atoms_near lists those within 3.6 Å of the guest, by their x, y and z from it in Å. band is at the one k-point, and gives each image's distance of the guest from its start in Å, and its energy in eV. Of the other bands, an unfinished one was usually stopped as too high, so its top is no saddle, and one to no well ends under 0.05 eV below its top. band's_warnings are the program's own codes. estimated_change_at_a_relaxed_volume_eV comes from the pressures and the bulk modulus, and isn't included in any value.", "lab_check": "This missed its check. It rests on three loose measurements of Cu's activation energy, with a mark of 25% on average. The last probably includes the energy of solution, and our mean top over the element is 58% under it. We found no value that we could use for amorphous Ta–N, Ta–Si–N, Ti–Si–N, W–N or a carbide. In 32 scored cases in metallic glasses the same barrier was on average 53% off, and too low in all. So these single hops' barriers and rates shouldn't be taken for those of long-range diffusion. No solution energy was checked.", "known_errors": "Sites differ, so in nitrides and carbides a case's mean solution energy has a standard error of about 0.24 eV (34% of its typical size), and its mean barrier one of 0.23 eV (18%). In other hosts those are 0.16 eV (26%) and 0.18 eV (16%). A missed path leaves a barrier too high, and a missed site leaves a solution energy too high and usually its barrier too low. A settling of the glass that no run exposed counts as binding, and leaves a solution energy too low. The later rounds of the search lowered the first round's top by over 0.1 eV in 161 of 791 voids. In 5% of hops the motion across the top is chiefly the host's, so the barrier of the guest's own step may differ. In 15 cases, a search twice as hard from another seed moved 90 solution energies by a mean of 0.24 eV (31% of their mean size): 22 down and 14 up by over 0.1 eV, and at worst by 2.0. It moved 88 barriers by a mean of 0.29 eV (22% of their mean size): 22 down and 24 up by over 0.1 eV, and at worst by 2.5. It moved those 15 cases' mean barriers by a mean of 0.16 eV (12% of their mean size). Going from the one k-point to the mesh moved 1309 barriers of voids and vacancies by a mean of 0.05 eV (5% of their mean size), and a 3×3×3 mesh then moved 16 voids' barriers by a mean of 0.02 eV (1% of their mean size). VASP's r²SCAN, on the same structures, differed from 23 barriers by a mean of 0.005 eV (0.5% of their mean size). The test of a top's order left 13 voids' barriers unchanged, 12 of them in metallic glasses. Three more, in trial cells of nitrides, gave no comparison, as the repeat found a lower start. No larger cell was tried.", "the_host": {"cells": "3 periodic cells with no surface, chosen from four or five for a low energy and no strong Bragg peak, though so small a cell can be partly ordered or demixed. Learned potentials quenched them from the melt (NEP89, under 1 GPa, at about 7 and 8 K/ps; PET-MAD-S 1.6 at about 300 K/ps), with springs to keep hot anions from pairing. The learned PET-MAD-S 1.6 annealed each briefly and kept whichever of 400 or more local disturbances, swaps of unlike atoms among them, lowered it, and r²SCAN relaxed it to about zero stress. Such a glass can still settle further, and a deposited film can be more porous, less pure or crystalline.", "atoms_in_a_cell": {"B": 30, "N": 45, "Ti": 45}, "in_r²SCAN_without_spin": {"density_g_cm3": 4.27, "one_cell's_rough_bulk_modulus_GPa": 180, "states_at_the_Fermi_level_per_eV_and_atom": 0.31, "mean_Bader_charges_e": {"B": 0.27, "N": -1.88, "Ti": 1.7}}}, "over_the_voids": {"solution_energy_eV": {"count": 6, "mean": {"r²SCAN": -0.12, "PBEsol": -0.23, "RPBE": -0.01}, "r²SCAN's_range": [-0.78, 0.39], "r²SCAN's_standard_error": 0.16, "methods'_agreement_beyond_0.05_eV": {"on_each_member's_sign": {"agree": 3, "disagree": 1, "too_close_to_tell": 2}, "on_each_pair's_order": {"agree": 11, "disagree": 2, "too_close_to_tell": 2}}}, "barrier_eV": {"count": 6, "mean": {"r²SCAN": 1.65, "PBEsol": 1.57, "RPBE": 1.58}, "r²SCAN's_range": [0.69], "r²SCAN's_standard_error": 0.28, "methods'_agreement_beyond_0.05_eV": {"on_each_member's_sign": {"agree": 6, "disagree": 0}, "on_each_pair's_order": {"agree": 14, "disagree": 0, "too_close_to_tell": 1}}}, "top_over_the_element_eV": {"count": 6, "mean": {"r²SCAN": 1.53, "PBEsol": 1.34, "RPBE": 1.57}, "r²SCAN's_range": [1.0, 2.26], "r²SCAN's_standard_error": 0.19, "methods'_agreement_beyond_0.05_eV": {"on_each_member's_sign": {"agree": 6, "disagree": 0}, "on_each_pair's_order": {"agree": 14, "disagree": 0, "too_close_to_tell": 1}}}}, "voids": [{"cell": 1, "solution_energy_eV": {"r²SCAN": 0.39, "PBEsol": 0.49, "RPBE": 0.47}, "barrier_eV": {"r²SCAN": 0.69, "PBEsol": 0.49, "RPBE": 0.73}, "top_over_the_element_eV": {"r²SCAN": 1.08, "PBEsol": 0.99, "RPBE": 1.21}, "end_over_start_eV": {"r²SCAN": 0.09, "PBEsol": -0.12, "RPBE": 0.09}, "log10_of_the_hop's_rate_per_s": {"100 °C": {"r²SCAN": 3.6, "PBEsol": 6.2, "RPBE": 3.0, "spread": 3.2}, "400 °C": {"r²SCAN": 8.0, "PBEsol": 9.4, "RPBE": 7.6, "spread": 1.8}}, "in_r²SCAN": {"start's_distance_from_the_void_Å": 3.5, "at_the_start": {"neighbours": {"B": {"count": 3, "shortest_Å": 2.1, "mean_Å": 2.15}, "N": {"count": 2, "shortest_Å": 2.16, "mean_Å": 2.17}, "Ti": {"count": 7, "shortest_Å": 2.49, "mean_Å": 2.85}}, "charge_e": -0.89, "volume_Å³": 19.8, "moment_μB": 0.0, "cell's_moment_μB": 0.3}, "host_atoms_displaced_over_1_Å_at_the_start": {"B": 1}, "rise_in_the_cell's_pressure_on_insertion_GPa": 2.35, "estimated_change_at_a_relaxed_volume_eV": {"solution_energy": -0.12, "barrier": 0.07}, "at_the_top": {"neighbours": {"B": {"count": 3, "shortest_Å": 2.03, "mean_Å": 2.12}, "N": {"count": 2, "shortest_Å": 2.13, "mean_Å": 2.19}, "Ti": {"count": 7, "shortest_Å": 2.6, "mean_Å": 2.92}}, "charge_e": -0.92, "volume_Å³": 21.2, "moment_μB": 0.0}, "moving_most_across_the_top": "Ti, 2.6 Å from the guest", "at_the_end": {"neighbours": {"B": {"count": 5, "shortest_Å": 2.13, "mean_Å": 2.25}, "N": {"count": 1, "shortest_Å": 2.08, "mean_Å": 2.08}, "Ti": {"count": 6, "shortest_Å": 2.6, "mean_Å": 2.82}}, "charge_e": -0.86, "volume_Å³": 18.5, "moment_μB": 0.0, "cell's_moment_μB": 0.5}, "jump_Å": 1.81, "neighbours_left_behind": 5, "other_atoms_that_moved_over_1_Å": ["Ti 1.7", "Ti 1.3"], "band": [[0.0, 0.0], [0.0, 0.36], [0.0, 0.48], [0.2, 0.68], [0.5, 0.46], [0.7, 0.27], [0.7, 0.08], [0.8, 0.52], [1.2, 0.64], [1.6, 0.2], [1.8, -0.06]], "other_bands'_tops_eV": ["1.28", "1.36 (to no well)", "1.11 (unfinished)", "1.58 (unfinished)"], "moved_with_spin": false, "rise_in_the_cell's_pressure_from_start_to_top_GPa": -0.81}}, {"cell": 1, "solution_energy_eV": {"r²SCAN": -0.2, "PBEsol": -0.36, "RPBE": -0.08}, "barrier_eV": {"r²SCAN": 1.2, "PBEsol": 0.63, "RPBE": 1.04}, "top_over_the_element_eV": {"r²SCAN": 1.0, "PBEsol": 0.27, "RPBE": 0.96}, "end_over_start_eV": {"r²SCAN": -0.13, "PBEsol": -0.81, "RPBE": -0.28}, "log10_of_the_hop's_rate_per_s": {"100 °C": {"r²SCAN": -3.3, "PBEsol": 4.4, "RPBE": -1.2, "spread": 7.7}, "400 °C": {"r²SCAN": 4.2, "PBEsol": 8.5, "RPBE": 5.4, "spread": 4.3}}, "in_r²SCAN": {"start's_distance_from_the_void_Å": 0.5, "at_the_start": {"neighbours": {"B": {"count": 3, "shortest_Å": 2.16, "mean_Å": 2.25}, "N": {"count": 1, "shortest_Å": 2.04, "mean_Å": 2.04}, "Ti": {"count": 7, "shortest_Å": 2.66, "mean_Å": 2.85}}, "charge_e": -0.7, "volume_Å³": 20.6, "moment_μB": 0.0}, "host_atoms_displaced_over_1_Å_at_the_start": {}, "rise_in_the_cell's_pressure_on_insertion_GPa": 0.89, "estimated_change_at_a_relaxed_volume_eV": {"solution_energy": -0.02, "barrier": 0.02}, "at_the_top": {"neighbours": {"B": {"count": 2, "shortest_Å": 2.6, "mean_Å": 2.63}, "N": {"count": 2, "shortest_Å": 2.04, "mean_Å": 2.12}, "Ti": {"count": 7, "shortest_Å": 2.56, "mean_Å": 2.99}}, "charge_e": -0.43, "volume_Å³": 21.7, "moment_μB": 0.0, "cell's_moment_μB": 0.6}, "moving_most_across_the_top": "the guest", "at_the_end": {"neighbours": {"B": {"count": 2, "shortest_Å": 2.28, "mean_Å": 2.32}, "N": {"count": 2, "shortest_Å": 2.12, "mean_Å": 2.12}, "Ti": {"count": 7, "shortest_Å": 2.51, "mean_Å": 2.85}}, "charge_e": -0.61, "volume_Å³": 21.0, "moment_μB": 0.0}, "jump_Å": 2.74, "neighbours_left_behind": 8, "other_atoms_that_moved_over_1_Å": ["N 1.5", "B 1.2", "Ti 1.1", "N 1.1", "N 1.1", "N 1.0"], "band": [[0.0, 0.0], [0.1, 0.49], [0.1, 0.73], [0.1, 0.75], [0.1, 0.74], [0.1, 0.91], [0.1, 0.21], [0.4, 0.51], [1.5], [2.7, 0.52], [2.7, -0.09]], "other_bands'_tops_eV": ["1.88", "1.88", "1.88", "2.17 (unfinished)", "2.33 (unfinished)", "2.33 (unfinished)"], "moved_with_spin": false, "rise_in_the_cell's_pressure_from_start_to_top_GPa": -1.28}}, {"cell": 2, "doubts": ["Some of these results are doubtful; see the notes after them."], "solution_energy_eV": {"r²SCAN": -0.02, "PBEsol": -0.25, "RPBE": 0.33}, "barrier_eV": {"r²SCAN": 1.47, "PBEsol": 1.62, "RPBE": 1.27}, "top_over_the_element_eV": {"r²SCAN": 1.45, "PBEsol": 1.37, "RPBE": 1.6}, "end_over_start_eV": {"r²SCAN": 1.37, "PBEsol": 1.52, "RPBE": 1.15}, "log10_of_the_hop's_rate_per_s": {"100 °C": {"r²SCAN": -6.9, "PBEsol": -8.9, "RPBE": -4.2, "spread": 4.7}, "400 °C": {"r²SCAN": 2.2, "PBEsol": 1.0, "RPBE": 3.7, "spread": 2.7}}, "in_r²SCAN": {"start's_distance_from_the_void_Å": 0.8, "at_the_start": {"neighbours": {"B": {"count": 2, "shortest_Å": 2.1, "mean_Å": 2.31}, "N": {"count": 1, "shortest_Å": 2.13, "mean_Å": 2.13}, "Ti": {"count": 6, "shortest_Å": 2.51, "mean_Å": 2.69}}, "charge_e": -1.27, "volume_Å³": 22.4, "moment_μB": 0.0, "cell's_moment_μB": 0.3, "atoms_near": "B -0.26 -0.24 2.07; N -0.08 0.74 -2.00; Ti 0.25 -2.23 1.13; B -0.24 -0.67 -2.43; Ti -2.23 -0.76 -0.99; Ti -2.21 1.23 0.99; Ti 0.09 2.51 -1.08; Ti 0.92 2.07 1.55; Ti 2.23 -1.40 -1.23; N -0.27 1.00 2.77; N -1.43 -2.69 -0.07; N 1.90 2.62 -0.13; N 0.90 -1.54 -2.75; N -1.21 3.03 0.62; N 1.56 -3.04 -0.10; N 2.46 1.12 2.16; Ti -0.26 -2.98 -1.77; Ti 3.27 1.19 0.11; Ti -2.46 -1.83 1.69; N 2.96 0.31 -1.84"}, "host_atoms_displaced_over_1_Å_at_the_start": {"N": 2}, "rise_in_the_cell's_pressure_on_insertion_GPa": 0.54, "estimated_change_at_a_relaxed_volume_eV": {"solution_energy": -0.01, "barrier": -0.03}, "at_the_top": {"neighbours": {"B": {"count": 1, "shortest_Å": 2.16, "mean_Å": 2.16}, "Ti": {"count": 7, "shortest_Å": 2.47, "mean_Å": 2.64}}, "volume_Å³": 22.1, "moment_μB": 0.0}, "moving_most_across_the_top": "Ti, 5.6 Å from the guest", "at_the_end": {"neighbours": {"B": {"count": 1, "shortest_Å": 2.15, "mean_Å": 2.15}, "N": {"count": 1, "shortest_Å": 2.42, "mean_Å": 2.42}, "Ti": {"count": 7, "shortest_Å": 2.5, "mean_Å": 2.61}}, "charge_e": -1.29, "volume_Å³": 21.5, "moment_μB": 0.0}, "jump_Å": 2.06, "neighbours_left_behind": 5, "other_atoms_that_moved_over_1_Å": ["Ti 1.1", "N 1.1"], "band": [[0.0, 0.0], [0.3, 0.26], [0.5, 0.4], [1.0, 0.91], [1.7, 1.31], [1.9, 1.5], [2.1, 1.37]], "other_bands'_tops_eV": ["1.79", "3.60 (unfinished)", "3.61 (unfinished)", "3.68 (unfinished)"], "moved_with_spin": false, "rise_in_the_cell's_pressure_from_start_to_top_GPa": 0.83}, "notes_on_the_results": {"doubts": ["The motion across the top is chiefly that of other atoms, so the barrier of the hopping atom's own step may differ."]}}, {"cell": 2, "solution_energy_eV": {"r²SCAN": 0.0, "PBEsol": -0.09, "RPBE": -0.11}, "barrier_eV": {"r²SCAN": 1.67, "PBEsol": 1.62, "RPBE": 1.71}, "top_over_the_element_eV": {"r²SCAN": 1.67, "PBEsol": 1.53, "RPBE": 1.6}, "end_over_start_eV": {"r²SCAN": 1.25, "PBEsol": 1.11, "RPBE": 1.24}, "log10_of_the_hop's_rate_per_s": {"100 °C": {"r²SCAN": -9.7, "PBEsol": -9.0, "RPBE": -10.2, "spread": 1.2}, "400 °C": {"r²SCAN": 0.6, "PBEsol": 1.0, "RPBE": 0.3, "spread": 0.7}}, "in_r²SCAN": {"start's_distance_from_the_void_Å": 2.1, "at_the_start": {"neighbours": {"B": {"count": 4, "shortest_Å": 2.07, "mean_Å": 2.18}, "N": {"count": 2, "shortest_Å": 2.12, "mean_Å": 2.16}, "Ti": {"count": 4, "shortest_Å": 2.53, "mean_Å": 2.67}}, "charge_e": -0.36, "volume_Å³": 18.3, "moment_μB": 0.0, "atoms_near": "B -0.45 -1.90 0.67; N 1.91 0.78 0.51; B 0.60 -1.96 -0.66; N -0.95 1.92 0.52; B -1.11 1.04 1.64; B -1.83 -1.28 -0.44; Ti -1.91 1.16 -1.17; Ti 2.46 -0.88 -0.29; Ti 0.93 2.16 1.44; Ti -0.14 -1.00 -2.58; B -0.35 1.15 -2.79; N -0.41 -2.38 2.03; N -1.94 -2.13 -1.75; N -2.27 0.71 2.43; N 2.05 -0.90 -2.60; N -3.21 -1.23 0.17; N -0.78 2.46 -2.32"}, "host_atoms_displaced_over_1_Å_at_the_start": {"B": 2}, "rise_in_the_cell's_pressure_on_insertion_GPa": 3.31, "estimated_change_at_a_relaxed_volume_eV": {"solution_energy": -0.23, "barrier": 0.09}, "at_the_top": {"neighbours": {"B": {"count": 2, "shortest_Å": 2.11, "mean_Å": 2.14}, "N": {"count": 2, "shortest_Å": 1.97, "mean_Å": 2.22}, "Ti": {"count": 6, "shortest_Å": 2.58, "mean_Å": 2.87}}, "charge_e": -0.39, "volume_Å³": 19.0, "moment_μB": 0.0}, "moving_most_across_the_top": "the guest", "at_the_end": {"neighbours": {"B": {"count": 2, "shortest_Å": 2.15, "mean_Å": 2.21}, "N": {"count": 2, "shortest_Å": 2.02, "mean_Å": 2.03}, "Ti": {"count": 8, "shortest_Å": 2.61, "mean_Å": 2.9}}, "charge_e": -0.27, "volume_Å³": 17.7, "moment_μB": 0.0}, "jump_Å": 2.63, "neighbours_left_behind": 6, "other_atoms_that_moved_over_1_Å": ["Ti 2.3"], "band": [[0.0, 0.0], [0.2, 0.2], [0.3, 0.86], [0.4, 0.64], [0.4, 0.35], [0.4, 0.76], [1.0, 1.55], [1.5, 1.56], [2.0, 1.44], [2.6, 1.21], [2.6, 1.19]], "other_bands'_tops_eV": ["1.56", "2.29", "2.33", "2.37", "2.37", "4.00 (unfinished)", "4.64 (unfinished)"], "moved_with_spin": false, "rise_in_the_cell's_pressure_from_start_to_top_GPa": -0.72}}, {"cell": 3, "solution_energy_eV": {"r²SCAN": -0.09, "PBEsol": -0.31, "RPBE": -0.01}, "barrier_eV": {"r²SCAN": 2.35, "PBEsol": 2.38, "RPBE": 2.16}, "top_over_the_element_eV": {"r²SCAN": 2.26, "PBEsol": 2.07, "RPBE": 2.15}, "end_over_start_eV": {"r²SCAN": 1.6, "PBEsol": 1.89, "RPBE": 1.35}, "log10_of_the_hop's_rate_per_s": {"100 °C": {"r²SCAN": -18.8, "PBEsol": -19.3, "RPBE": -16.3, "spread": 3.0}, "400 °C": {"r²SCAN": -4.4, "PBEsol": -4.7, "RPBE": -3.0, "spread": 1.7}}, "in_r²SCAN": {"start's_distance_from_the_void_Å": 0.2, "at_the_start": {"neighbours": {"B": {"count": 4, "shortest_Å": 2.11, "mean_Å": 2.26}, "N": {"count": 3, "shortest_Å": 2.1, "mean_Å": 2.14}, "Ti": {"count": 7, "shortest_Å": 2.73, "mean_Å": 2.86}}, "charge_e": -0.07, "volume_Å³": 15.4, "moment_μB": 0.0, "cell's_moment_μB": 0.5, "atoms_near": "N 1.89 -0.75 -0.54; B 0.53 0.28 2.03; N 0.37 1.94 -0.83; N -2.12 0.52 0.20; B -0.56 -1.09 1.83; B -0.11 1.15 -2.03; B -2.08 -0.85 0.81; Ti 1.68 -1.70 1.32; Ti 0.57 -1.14 -2.42; Ti -0.59 -2.74 0.00; Ti -2.11 -0.07 -1.86; Ti -1.44 2.47 -0.21; N -1.26 -1.94 -1.89; Ti 2.10 2.19 0.22; Ti -1.69 1.09 2.30; B 1.97 -2.17 -1.00; N -0.47 2.61 1.70; N 1.80 0.24 2.58; N 2.61 1.66 -1.65; N -2.88 -2.06 0.49; B -0.13 -2.67 2.39"}, "host_atoms_displaced_over_1_Å_at_the_start": {"N": 2}, "rise_in_the_cell's_pressure_on_insertion_GPa": 1.33, "estimated_change_at_a_relaxed_volume_eV": {"solution_energy": -0.04, "barrier": -0.08}, "at_the_top": {"neighbours": {"B": {"count": 4, "shortest_Å": 2.08, "mean_Å": 2.25}, "N": {"count": 1, "shortest_Å": 2.3, "mean_Å": 2.3}, "Ti": {"count": 7, "shortest_Å": 2.54, "mean_Å": 3.01}}, "charge_e": -0.58, "volume_Å³": 18.2, "moment_μB": 0.0, "cell's_moment_μB": 0.5, "atoms_near": "B -2.07 -0.12 -0.25; B 0.74 0.85 1.77; N 1.87 -0.26 -1.31; B 0.14 -1.93 1.41; B -0.32 -0.33 2.36; Ti 2.17 -1.26 0.42; Ti -0.10 -2.31 -1.09; N -2.17 1.27 -0.73; Ti -1.46 1.80 1.47; N 2.12 0.99 1.84; N 0.67 2.46 -1.64; N -0.93 -1.25 -2.64; N -2.82 -1.37 -0.36; Ti -2.26 -1.44 1.77; Ti -1.82 0.60 -2.67; B 2.20 -1.66 -1.82; N -0.19 3.20 0.86; Ti 0.87 -0.49 -3.18; B 0.19 1.77 -2.83; Ti -1.12 3.05 -1.11; B -0.96 -3.23 1.12"}, "moving_most_across_the_top": "the guest", "at_the_end": {"neighbours": {"B": {"count": 5, "shortest_Å": 2.02, "mean_Å": 2.21}, "Ti": {"count": 5, "shortest_Å": 2.44, "mean_Å": 2.81}}, "charge_e": -1.11, "volume_Å³": 20.3, "moment_μB": 0.0}, "jump_Å": 2.43, "neighbours_left_behind": 8, "other_atoms_that_moved_over_1_Å": ["B 2.4"], "band": [[0.0, 0.0], [0.1, 0.81], [0.1, 1.23], [1.1, 2.28], [1.5, 2.16], [2.1, 1.91], [2.4, 1.53]], "other_bands'_tops_eV": ["2.28", "2.94 (unfinished)", "3.27 (unfinished)"], "moved_with_spin": false, "rise_in_the_cell's_pressure_from_start_to_top_GPa": 1.02}}, {"cell": 3, "doubts": ["Some of these results are doubtful; see the notes after them."], "solution_energy_eV": {"r²SCAN": -0.78, "PBEsol": -0.9, "RPBE": -0.69}, "end_over_start_eV": {"PBEsol": 2.65, "RPBE": 2.5}, "log10_of_the_hop's_rate_per_s": {"100 °C": {"r²SCAN": -21.1, "PBEsol": -23.7, "RPBE": -21.8, "spread": 2.6}, "400 °C": {"r²SCAN": -5.7, "PBEsol": -7.1, "RPBE": -6.1, "spread": 1.4}}, "host_settled_by_eV": {"r²SCAN": 1.21}, "in_r²SCAN": {"start's_distance_from_the_void_Å": 5.1, "at_the_start": {"neighbours": {"B": {"count": 2, "shortest_Å": 2.26, "mean_Å": 2.28}, "N": {"count": 1, "shortest_Å": 2.15, "mean_Å": 2.15}, "Ti": {"count": 9, "shortest_Å": 2.57, "mean_Å": 2.87}}, "charge_e": -1.29, "volume_Å³": 21.7, "moment_μB": 0.0}, "host_atoms_displaced_over_1_Å_at_the_start": {"B": 3, "N": 3, "Ti": 3}, "rise_in_the_cell's_pressure_on_insertion_GPa": 1.72, "estimated_change_at_a_relaxed_volume_eV": {"solution_energy": 0.07, "barrier": 0.0}, "at_the_top": {"neighbours": {"B": {"count": 2, "shortest_Å": 1.99, "mean_Å": 2.05}, "N": {"count": 1, "shortest_Å": 2.45, "mean_Å": 2.45}, "Ti": {"count": 7, "shortest_Å": 2.45, "mean_Å": 2.85}}, "charge_e": -1.38, "volume_Å³": 22.7, "moment_μB": 0.0, "atoms_near": "B 1.11 1.37 -0.91; B 1.00 -1.35 -1.29; N -0.10 -2.23 -0.99; Ti -0.17 2.15 1.17; Ti -1.73 -0.89 -1.51; Ti 0.47 -2.23 1.12; Ti -2.30 -0.04 1.64; N -1.59 -2.08 1.14; B 1.44 0.77 2.34; N 1.02 2.73 -0.41; N 1.40 -0.70 2.54; Ti 0.62 0.54 -2.98; Ti -0.59 2.66 -1.77; N 1.75 -1.17 -2.53; N -3.27 -0.51 -0.09; Ti 3.12 -0.36 -1.21; B -2.83 -1.92 0.27; N -0.83 -0.79 -3.33; N 2.65 1.51 1.82; N 0.51 1.73 3.07"}, "moving_most_across_the_top": "B, 5.0 Å from the guest", "at_the_end": {"neighbours": {"B": {"count": 2, "shortest_Å": 1.99, "mean_Å": 2.05}, "N": {"count": 1, "shortest_Å": 2.45, "mean_Å": 2.45}, "Ti": {"count": 7, "shortest_Å": 2.45, "mean_Å": 2.86}}, "charge_e": -1.37, "volume_Å³": 22.6, "moment_μB": 0.0}, "jump_Å": 2.12, "neighbours_left_behind": 6, "other_atoms_that_moved_over_1_Å": ["Ti 1.5"], "band": [[0.0, 0.0], [0.1, 0.74], [0.2, 0.23], [1.3, 2.31], [2.0, 2.2], [2.1, 2.58], [2.1, 2.5]], "other_bands'_tops_eV": ["2.69", "3.08 (unfinished)", "3.42 (unfinished)", "4.28 (unfinished)"], "moved_with_spin": false, "rise_in_the_cell's_pressure_from_start_to_top_GPa": 0.53}, "notes_on_the_results": {"doubts": ["The motion across the top is chiefly that of other atoms, so the barrier of the hopping atom's own step may differ.", "The host settled by 1.2 eV around this guest, so its cell is no longer quite the one that other guests met."]}}], "run_times": ["a search for paths on the learned potential PET-MAD-S 1.6 (121 atoms): 7,691 s on 16 vCPUs (AMD EPYC).", "r²SCAN relaxations and elastic bands in our DFT code, for a guest in a void, 21 runs (121 atoms): 19 to 104 s each on one H200.", "searches for saddles and their ends with a learned potential, and not DFT, 12 runs (121 atoms): 110 to 197 s each on one shared H100.", "searches for lower electronic states, and single points in r²SCAN, PBEsol and RPBE, in our DFT code, 5 runs (120 to 121 atoms): 25 to 106 s each on one H200.", "r²SCAN relaxations and elastic bands in our DFT code, for a guest in a void, 3 runs (121 atoms): 34 to 75 s each on one H100.", "searches for lower electronic states, and single points in r²SCAN, PBEsol and RPBE, in our DFT code, 2 runs (121 atoms): 79 to 123 s each on one H100.", "a search for paths on the learned potential PET-MAD-S 1.6, 3 runs (121 atoms): 1,338 to 2,264 s each on 4 vCPUs (AMD EPYC).", "r²SCAN relaxation of an element's crystal in our DFT code (1 atoms): 9 s on 8 vCPUs (AMD EPYC).", "PBEsol relaxation of an element's crystal in our DFT code (1 atoms): 7 s on 8 vCPUs (AMD EPYC).", "RPBE relaxation of an element's crystal in our DFT code (1 atoms): 7 s on 8 vCPUs (AMD EPYC).", "searches for lower electronic states, and single points in r²SCAN, PBEsol and RPBE, in our DFT code, 3 runs (120 atoms): 776 to 836 s each on 16 vCPUs (AMD EPYC)."]}